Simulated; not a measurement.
{"formula": "Ba4GeN4", "space_group": "P-1", "property": "orbital make-up of the electronic states", "method": {"name": "r²SCAN, with Löwdin's projections of the states", "program": "our DFT code", "known_error": "In our tests on 61 crystals, our DFT code and VASP agreed within 0.05 eV on a centre and 1 point on a share nine times in ten, but another choice of orbitals often changes a share by 10 to 60% of itself, and typically moves a centre by 0.1 eV, or by 0.3 for an early metal's d and 0.7 for a metal's p."}, "notes": ["Our DFT code projects the states on free atoms' orbitals, made orthogonal by Löwdin's method, and our own script averages over energy, so counts and shares are approximate.", "A shell's centre is the mean energy of the middle 80% of its filled states, over all its element's atoms, and its marks are the means around their 10% and 90% points. Its count includes its share of the bonds, so a formally empty shell has one too.", "Energies are from the valence-band top, and states are counted down to −12 eV, or −17 for Ba 5p and Ge 4s. A shell may have gaps between its marks, so its centre is a mean and needn't be a level. Weight in a distant band can pull a mark far out, and the centre too.", "The shares of the highest filled and the lowest empty state are means over any states that are degenerate with them. Those within 0.3 eV can differ, since a flatter band nearby can outweigh that state.", "The rest of the states lies in shells that aren't named, such as most elements' outer s, or in no orbital, as between the atoms. Most metals' empty p shells aren't projected on, so their neighbours' counts and shares take in part of that weight.", "The empty d shell of Ba is projected on for the shares, and not for the counts.", "The d shell of Ba is wide enough to take in part of the neighbours' states, so its weight in the filled states can be too high.", "These states are calculated without spin–orbit coupling, which would split Ba 5p.", "The remaining notes are on the crystal's structure and ground state.", "The gap in r²SCAN is typically 20 to 30% too narrow, by our tests."], "caution": "Some of these results are doubtful; see the notes after them.", "values": {"filled_shells": {"Ba 5p": {"electrons_per_atom": 5.9, "centre_eV": -12.47, "lower_mark_eV": -14.0, "upper_mark_eV": -11.3}, "Ge 4s": {"electrons_per_atom": 1.0, "centre_eV": -9.61, "lower_mark_eV": -15.4, "upper_mark_eV": -5.5}, "Ge 4p": {"electrons_per_atom": 1.5, "centre_eV": -3.68, "lower_mark_eV": -11.3, "upper_mark_eV": -2.4}, "N 2p": {"electrons_per_atom": 4.6, "centre_eV": -1.25, "lower_mark_eV": -3.5, "upper_mark_eV": -0.3}}, "shares_within_0.3_eV_of_the_valence_band_top_percent": {"N 2p": 83, "Ba 5d": 10, "the rest": 7}, "shares_within_0.3_eV_of_the_conduction_band_bottom_percent": {"Ba 5d": 76, "N 2p": 10, "Ge 4p": 1, "the rest": 13}, "shares_of_the_highest_filled_state_percent": {"N 2p": 86, "Ba 5d": 9, "the rest": 6}, "shares_of_the_lowest_empty_state_percent": {"Ba 5d": 80, "N 2p": 10, "the rest": 10}}, "structure": {"cell": {"a": 6.911, "b": 6.92, "c": 9.091, "alpha": 83.85, "beta": 74.11, "gamma": 63.63}, "sites": [["Ba", "2i", 0.0199, 0.2275, 0.0572], ["Ba", "2i", 0.1118, 0.3318, 0.633], ["Ba", "2i", 0.2702, 0.7974, 0.5438], ["Ba", "2i", 0.4233, 0.7399, 0.1312], ["Ge", "2i", 0.3626, 0.2669, 0.2447], ["N", "2i", 0.1441, 0.1651, 0.3477], ["N", "2i", 0.2312, 0.4601, 0.0888], ["N", "2i", 0.3434, 0.9515, 0.835], ["N", "2i", 0.3446, 0.4717, 0.3812]], "relaxed_in": "r²SCAN", "starting_structure": "a calculated one from the Materials Project"}, "ground_state": {"method": "r²SCAN", "program": "our DFT code", "energy_above_hull_meV_per_atom": 44, "magnetic_order": "none"}, "notes_on_the_results": {"notes": ["What a shell has below the lowest energy that is counted, as in the 2s bands of N, O and F, is left out, so its count can be short. That limit may run through a band here, so the marks and centres of Ge 4p may depend on it.", "The highest energy at which Ba 5p holds most of the states is −10.77 eV, and the next band begins 5.05 eV above that."]}, "run_times": {"this_property": ["Our DFT code, r²SCAN single point with density of states, 2 runs (18 atoms, 60 k-points, 630-point k-mesh for the density of states): 85 s to 1.8 min each on 16 vCPUs (AMD EPYC).", "Of these, the runs added for the analysis of the shells (methods run: r²SCAN) used 23 vCPU-minutes.", "Of these, the runs added for the analysis of the band edges (methods run: r²SCAN) used 29 vCPU-minutes.", "A calculation may also rest on runs that weren't added for it."]}}